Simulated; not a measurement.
{"formula": "CaZn2Si2", "space_group": "I4/mmm", "property": "Seebeck coefficient against doping and temperature", "of": {"carriers": "electrons"}, "method": {"name": "Boltzmann equation at a constant relaxation time, on r²SCAN's bands with spin–orbit coupling", "program": "The DFT code and BoltzTraP2 26.3.1", "known_error": "In our tests on six undoped semimetals at 300 K, it had the wrong sign in four, and missed the measured coefficients by 9 to 177 μV/K. In later tests with the DFT code on ScAs and WSi₂, whose bands overlap by over 1 eV, it had the right signs, and missed their small coefficients by up to 7 μV/K. Our only test on a doped crystal whose bands overlap by over 0.1 eV in r²SCAN was Cu₃SbSe₄, which is really a semiconductor, and there it missed measured coefficients by up to 340 μV/K."}, "notes": ["Each mass is that of one parabolic band with as many electrons and the same conductivity or Seebeck coefficient. Those are of the electrons alone, and count the undoped crystal's own among them.", "The values without an axis are for grains of all orientations side by side.", "While one sign of carrier conducts, the coefficient depends on how the relaxation time changes with energy, and not on its length. The second set of values has scattering in proportion to the density of states, which in doped crystals missed measurements by more, nearly always falling short, and sometimes had the wrong sign. Among undoped semimetals it had the measured sign in CoSi, NbP, NbAs, TaAs and ScAs, but on r²SCAN's bands not in Fe₂VAl.", "Doping only moves the Fermi level in the static crystal's bands, which is crude at 10²¹ per cm³. Phonon drag and polarons are left out, and whether the crystal can be so doped or so heated isn't calculated."], "caution": "Some of these results are doubtful; see the notes after them.", "values": {"seebeck_coefficient_microvolt_per_K": null}, "structure": {"cell": {"a": 4.204, "c": 10.121}, "sites": [["Ca", "2a", 0, 0, 0], ["Zn", "4d", 0, 0.5, 0.25], ["Si", "4e", 0, 0, 0.3844]], "relaxed_in": "r²SCAN", "starting_structure": "a calculated one from the Materials Project"}, "ground_state": {"method": "r²SCAN", "program": "dft", "energy_above_hull_meV_per_atom": 10, "magnetic_order": "none"}, "notes_on_the_results": {"notes": ["The interpolation misses further points by about 13 meV, which is more than our check allows. So the figures are only a guide, and aren't counted as this crystal's values.", "The undoped crystal's own electrons and holes change the coefficient by 10 μV/K or more up to 10²¹ per cm³ at 300 K, up to 10²¹ at 600 K and up to 10²¹ at 900 K, and the second set's often at heavier doping and lower temperature too. Those values, of which some even have their sign reversed, hang on the overlap, and on giving electrons and holes the same relaxation time. r²SCAN can close a real gap.", "The bands have an overlap of 1.22 eV, against an overlap of 1.27 eV without spin–orbit coupling. A narrow gap or an overlap can change much with the method, and these results with it.", "Within 0.3 eV of their bottom, the conduction bands have minima at a point near k = (0, 0, 0.25) (2 valleys). Here k is in the reciprocal axes of the conventional cell. Valleys with a barrier of under 15 meV between them count as one.", "BoltzTraP2 interpolated the bands from 816 k-points that symmetry leaves distinct, and misses further points in and around the overlap by about 13 meV.", "If the real crystal has a gap, even HSE06 may leave it too narrow or closed, since the structure was relaxed without one, which can move the bonds that set it.", "The undoped values hang on the overlap, and the coefficient above all on the assumption that electrons and holes have the same relaxation time.", "The highest power factor is sought among the dopings of 10¹⁷ to 10²¹ per cm³ that give the coefficient the carriers' own sign, and leave the Fermi level within 0.5 eV of the overlap. At 900 K it is still rising at one of those limits. At 300 and 600 K there is no such doping. At 900 K its coefficient is under 100 μV/K in size, so the carriers' own conduction of heat would leave a poor thermoelectric."]}, "run_times": {"this_property": ["r²SCAN+SOC single point with band energies, 4 runs (5 atoms, 576 k-points): from 12 s (bands at 60 k-points) to 21 s (bands at 263 k-points) on 16 vCPUs (AMD EPYC), summing to 70 s.", "BoltzTraP2, band interpolation and Boltzmann transport (5 atoms, 6 bands, 816 irreducible k-points): 44 s on 4 vCPUs (AMD EPYC).", "BoltzTraP2, band interpolation and search for valleys (5 atoms, 6 bands, 816 irreducible k-points): 39 s on 4 vCPUs (AMD EPYC).", "Together these used 24 vCPU-minutes."]}}